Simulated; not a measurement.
{"formula": "Sn3Ir2Se3", "space_group": "R-3", "property": "spin–orbit splittings at the band edges", "method": {"name": "r²SCAN with spin–orbit coupling", "program": "dft", "known_error": "In our tests on 11 semiconductors with no atom heavier than tellurium, r²SCAN's split-off energies were typically 5% under the measured ones (in Carrier and Wei, arXiv:cond-mat/0403409), while its gaps are usually too narrow, and its spin splittings have had only one test against measurement (Sakano et al., arXiv:1205.3005)."}, "notes": ["The bands, and so the gap, were made self-consistent with spin–orbit coupling, with no atom moved.", "The crystal has an inversion, which with time reversal keeps every level twofold, so no band's spins are split."], "caution": "Some of these results are doubtful; see the notes after them.", "values": {"r²SCAN_gap_without_the_coupling_eV": 0.73, "r²SCAN_gap_with_the_coupling_eV": 0.75, "valence_top_at": "Γ", "conduction_bottom_at": "Γ", "valence_spin_splitting_meV": 0, "valence_spin_splitting_coefficient_α_eV_Å": 0, "conduction_spin_splitting_meV": 0, "conduction_spin_splitting_coefficient_α_eV_Å": 0}, "structure": {"cell": {"a": 12.751, "c": 15.641}, "sites": [["Sn", "18f", 0.0103, 0.1716, 0.3396], ["Sn", "18f", 0.0608, 0.605, 0.6067], ["Ir", "6c", 0, 0, 0.2462], ["Ir", "18f", 0.0004, 0.5002, 0.7549], ["Se", "18f", 0.0173, 0.1812, 0.8344], ["Se", "18f", 0.0523, 0.6009, 0.1005]], "relaxed_in": "r²SCAN", "starting_structure": "a calculated one from the Materials Project"}, "ground_state": {"method": "r²SCAN", "program": "dft", "energy_above_hull_meV_per_atom": 0, "magnetic_order": "none"}, "notes_on_the_results": {"notes": ["Without the coupling, the conduction edge at Γ has three levels within 221 meV. With it, the second pair of levels there lies 67 meV higher than the first, and the third 276 meV higher. The closest fit to one threefold level has a split-off energy of 120 meV, with the reverse of the coupling's sign in p orbitals. That doesn't count as a value, since unrelated levels can fit an energy so far under their spread by chance.", "Without the coupling, the valence edge isn't a threefold level that lies clear of the other bands, so it gets no split-off energy.", "The remaining notes are on the crystal's structure and ground state.", "At its size, the gap in r²SCAN is typically 20 to 40% too narrow, by our tests, and can be under half the real one."]}, "run_times": {"this_property": ["r²SCAN+SOC single point with band energies (32 atoms, 3×3×3 k-mesh, with a search for the band edges): 35 min on 16 vCPUs (AMD EPYC)."]}}